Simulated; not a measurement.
{"defect": "B in place of Si", "passivant": "H", "place": "7.8 Å into the Si₀.₇₅Ge₀.₂₅ from interface 1, strained Si₀.₇₅Ge₀.₂₅(001) under SiO₂", "stack": "SiO₂ on strained Si₀.₇₅Ge₀.₂₅(001)", "series": ["H beside B on the Si site of Si₀.₇₅Ge₀.₂₅ in a stack of SiO₂ on strained Si₀.₇₅Ge₀.₂₅(001), by its depth at interface 1, strained Si₀.₇₅Ge₀.₂₅(001) under SiO₂"], "model": "The clean cell has 208 atoms and is 10.9 × 10.9 Å in the plane. It repeats 18 Å of Si₀.₇₅Ge₀.₂₅ and 12 Å of amorphous SiO₂, with no vacuum. In the plane the Si₀.₇₅Ge₀.₂₅ has r²SCAN's lattice constant of Si (a = 5.444 Å). The alloy is ordered, but its atoms that bond to the film's anions are all Si, and so are those that bear H. Its band edges are those of a 16-atom cell of another order, which in r²SCAN lay within 0.06 eV (about 10% of the gap) of the mean of six random 64-atom ones. The film is one small, fully bonded network of about 2.2 g/cm³, which stands in for the glass. The channel's atoms with one, two and three bonds to O number 2, 5 and 2 at interface 1, and 2, 5 and 0 at interface 2. The cell has the bonds of a model of SiO₂ on Si(001). That is one of 48 networks that were annealed by switching bonds under a model of springs, with six H atoms on chosen sorts of site. The learned potential PET-MAD relaxed the lowest, and r²SCAN chose among eight for a low energy, a clean gap, a small field in the channel and a usual density. The cell was aged until 47 anneals and pushes with PET-MAD proposed nothing that r²SCAN put 0.01 eV lower. r²SCAN then relaxed its atoms and its period. A real interface has many local structures, and this is only one. The disorder of so small a cell leaves a built-in field of about 0.5 V/nm in the film, in HSE06, which shifts its levels with depth. The alloy's order has two planes of pure Si and two of half Ge in turn, which a trend with depth will follow. The three planes beside interface 2 have no Ge.", "method": "Plane-wave PAW DFT in our DFT code, with waves that fade out about a cutoff of 510 eV and end at 561, the one k-point (¼, ¼, ¼) and 0.01 eV of Gaussian smearing. The meta-GGA r²SCAN and the screened hybrid HSE06 each relaxed all the atoms, at a fixed lattice. The learned potential PET-MAD, which knows no charge, relaxed 46 starts of the bare defect and 74 with the passivant, and proposed their forms. Rough neutral single points, and then the relaxed states' orbitals, suggested which charges could be stable with the Fermi level between about -0.3 and 1.2 eV on HSE06's scale below. No charge past ±4 was tried, nor past ±2 in a cell that differs from the clean one only by an O atom or an added H. r²SCAN relaxed the likeliest forms, and any that were built by rule, with the charge +1, 0 or −1 when bare and 0, −1 or −2 with the passivant. In each charge that the bare defect or the passivated one held, it also relaxed any new form among the lowest two that another learned potential found from those forms and 32 or more distortions. For the bare and the passivated defect that search had two rounds, whose starts and forms are counted together, repeats included. The second had more and other distortions, and handed up to twice as many forms to r²SCAN. HSE06 relaxed the lowest of them, and further starts. Each charge's lowest state was then solved again with a free spin and a search for lower electronic states. A charge counts only if it stays at the defect, and its periodic images are removed by this study's own solution of Komsa and Pasquarello's model for layered dielectrics. The single points are only of the charges that HSE06 holds. So small a cell can't show a shallow level. A layer's band edges are calculated apart, in the same functional on a k-mesh, and lined up by the potential at its inner atoms. They are the bulk material's, and lack a thin layer's confinement, though a monolayer's are those of the lone sheet. A crystal's have r²SCAN's shift from spin–orbit coupling, which nothing else has, and a glass's lie in the tails of its bands. No energy has vibrations or temperature.", "known_errors": "Against 10 measured activation energies of H₂'s reaction with dangling bonds and of the H's loss, with zero-point terms, HSE06 was 0.35 eV off on average (16% of their size). That missed our marks, but beat predicting no change between like cases. The others' mean misses were: HISS 0.36 eV (17%), r²SCAN 0.39 eV (18%). At the Si and Ge of a channel, its barriers counted from H₂ in the gas were on average 0.33 eV too low (21%), and its energies to free an H atom 0.48 eV too high (18%). Some of the measured barriers count from H₂ dissolved in the oxide, which could move that first error by 0.1 eV (6%) either way. Those are all in Si, SiGe, SiC or SiO₂, and no other material's, passivant's or step's energy was checked. r²SCAN's anharmonic X–H stretches were on average 2.6% from 12 measured ones, some of them on free surfaces. That failed our check, as it did no better between like cases than predicting no change. Against 10 measured levels of dangling bonds at Si and SiC under SiO₂, HSE06 was 0.58 eV off on average (28% of the gap). That failed our check, as it did no better between like cases than predicting no change. On Si its +1/0 levels were on average 0.31 eV too low (28%), and its 0/−1 levels 0.13 eV too high (12%). On SiC those of a C adatom over a second-layer C, which may not be the measured centre, were 2.01 eV too high (62%). Against 46 measured levels of main-group defects in bulk crystals, placed in the middle of such stacks' channels, HSE06 gave a value for 43, and was 0.13 eV off on average (7% of the gap). That missed our marks, but beat predicting no change between like cases. Against 24 measured levels of transition metals placed likewise, HSE06 was 0.18 eV off on average (13% of the gap). That passed our check. Against 9 measured levels in insulators, which are less surely assigned, HSE06 gave a value for 7, and was 0.54 eV off on average (8% of the insulator's calculated gap), mostly too low. That missed our marks, but beat predicting no change between like cases. Against 36 measured valence offsets at insulators, HSE06 was 0.73 eV off on average (36% of their size), mostly too low. That missed our marks, but beat predicting no change between like cases. HSE06's isotropic hyperfine couplings were a median of 22% from 9 measured ones. That missed our marks, but beat predicting no change between like cases. A 4×4 k-mesh moved r²SCAN's formation energies of seven defects by up to 0.03 eV (about 1%) in a stack on Si that is 12 Å wide, and a Si vacancy's by 0.18 eV (about 5%) in one of 11 Å. The search for forms had one round unless the method says two, and it can miss a lower one, above all in a glass. After one round, a harder search put some charge over 0.1 eV lower in r²SCAN in 18 of 70 random defects, by 0.55 eV on average (19% of those formation energies) and up to 1.3. After two, a third round did so in 8 of 50 others, by 0.47 eV on average (23% of those formation energies) and up to 1.0. A state with fewer than two unpaired electrons had our DFT code's light search for lower electronic states, and its standard one lowered none of 180 such states. In 139 defects, VASP's r²SCAN levels on the same structures differed by 0.02 eV on average (0.8% of the first layer's HSE06 gap). In 73 cases drawn at random, a wider search from another seed found a passivated form over 0.1 eV lower in r²SCAN for 21, by up to 3.44 eV (74% of its binding energy). In 69 cases, VASP's r²SCAN binding energy on the same structures differed by 0.03 eV on average (0.5%).", "notes": ["In HSE06's charge −2 the passivant isn't bonded to B209, as it is in the rest. A level between the two sorts moves the passivant, which may have a barrier.", "The lone interstitial: In HSE06's charge +1 it brings the new bonds Si55–H209 and Ge61–H209. In HSE06's charge −1 it brings the new bond Si64–H209.", "Bare: None of the other charges that were tried gave HSE06 a deep level in that range. This cell can't show a shallow level.", "With the passivant: In charge −2 it lies 9.0 Å into the Si₀.₇₅Ge₀.₂₅ from interface 1, strained Si₀.₇₅Ge₀.₂₅(001) under SiO₂.", "With the passivant: At a level outside the gap of Si₀.₇₅Ge₀.₂₅, one of the two charges would in time give its carrier to those bands. It stays at the defect here, since this thin cell's gap is wider or its own atoms hold it."], "conventions": "Edges, levels and orbitals count from each functional's own valence edge of Si₀.₇₅Ge₀.₂₅, where that layer comes nearest to the bare defect, though a lone interstitial inside that layer counts from the edge at its own place. A built-in field makes that edge vary with depth, which moves any energy that changes the charge. A binding energy is what it takes to remove the passivant, and a reaction energy is negative where passivation gives energy off. An energy at an edge or at mid-gap has the Fermi level there in Si₀.₇₅Ge₀.₂₅, and each defect in its lowest held charge. Atoms keep their numbers in the clean stack, added ones follow those, and z runs across the layers. Each near atom is at its periodic image nearest the defect, so a bond may cross the cell's edge. An IAO charge is an atom's charge in our DFT code's intrinsic atomic orbitals.", "band_edges_eV": {"HSE06": {"Si₀.₇₅Ge₀.₂₅": {"valence": 0.0, "conduction": 0.91}, "amorphous SiO₂": {"valence": -3.72, "conduction": 3.76}}, "HISS": {"Si₀.₇₅Ge₀.₂₅": {"valence": 0.0, "conduction": 1.17}, "amorphous SiO₂": {"valence": -4.24, "conduction": 4.31}}, "TASK": {"Si₀.₇₅Ge₀.₂₅": {"valence": 0.0, "conduction": 0.84}, "amorphous SiO₂": {"valence": -3.53, "conduction": 4.97}}, "r²SCAN": {"Si₀.₇₅Ge₀.₂₅": {"valence": 0.0, "conduction": 0.57}, "amorphous SiO₂": {"valence": -3.12, "conduction": 3.25}}, "G₀W₀ from HSE06, in the bulk crystal, on HSE06's scale, with no like correction to the defect's levels": {"known_error": "G₀W₀'s edges aren't shown to be better than the hybrids'. It has no vertex terms or vibrations, its gap of Si is 1.41 eV, or 26% over the 1.12 measured at room temperature, and a start from r²SCAN made seven crystals' gaps 6 to 15% narrower.", "Si₀.₇₅Ge₀.₂₅": {"valence": -0.55, "conduction": 0.63}}}, "binding_energy_eV": {"against a free H atom": {"with both in charge −1": {"HSE06": 0.91, "HISS": 0.88, "r²SCAN": 1.11}, "at the valence edge": {"HSE06": 2.02, "HISS": 2.29, "r²SCAN": 1.91}, "at mid-gap": {"HSE06": 1.56, "HISS": 1.7, "r²SCAN": 1.63}, "at the conduction edge": {"HSE06": 1.1, "HISS": 1.11, "r²SCAN": 1.34}}, "against interstitial H, as found at one place 8.3 Å into the Si₀.₇₅Ge₀.₂₅": {"at the valence edge, where HSE06 gives that the charge +1": {"HSE06": 0.85, "r²SCAN": 0.87}, "at mid-gap, where HSE06 gives that the charge −1": {"HSE06": 0.85, "r²SCAN": 0.79}, "at the conduction edge, where HSE06 gives that the charge −1": {"HSE06": -0.06, "r²SCAN": 0.22}}}, "reaction_energy_at_mid-gap_eV": {"exchanging atoms with H₂ molecules": {"HSE06": 0.71, "HISS": 0.56, "r²SCAN": 0.71}}, "effect on the gap of Si₀.₇₅Ge₀.₂₅": {"bare, it has the charge −1 across the gap, as a fixed charge or an ionised acceptor; with the passivant, it is neutral across the gap": ["HSE06", "HISS", "TASK", "r²SCAN"]}, "lowest_held_charges_as_the_Fermi_level_rises_through_that_gap": {"bare": {"HSE06": ["−1"], "HISS": ["−1"], "TASK": ["−1"], "r²SCAN": ["−1"]}, "passivated": {"HSE06": ["0"], "HISS": ["0"], "TASK": ["0"], "r²SCAN": ["0"]}}, "charge_transition_levels_eV": {"bare": "No deep level was found.", "passivated": {"0/−1, which are never the lowest together in HSE06": {"HSE06": 1.11, "HISS": 1.4, "TASK": 0.99, "r²SCAN": 0.81}, "0/−2": {"HSE06": 1.02, "HISS": 1.36, "TASK": 0.96, "r²SCAN": 0.81}, "−1/−2, which are never the lowest together in HSE06": {"HSE06": 0.93, "HISS": 1.31, "TASK": 0.94, "r²SCAN": 0.81}}}, "agreement_of_the_functionals": {"spread_of_the_binding_energy_at_mid-gap": "0.14 eV, or 9% of HSE06's binding energy", "all_give_the_reaction_with_the_elements_one_sign": true}, "bare_at_mid-gap_in_HSE06": [{"charge": "−1", "net_spin_moment_mu_B": 0, "atoms": [{"atom": "B209", "bonds_angstrom": {"Si72": 2.05, "Si56": 2.064, "Si55": 2.07, "Ge71": 2.133}, "bond_angles_degrees": [103.6, 109.7, 109.7, 110.2, 111.1, 112.2], "iao_charge": -0.77}], "new_bonds_angstrom": {"Si55–B209": 2.07, "Si56–B209": 2.06, "Ge71–B209": 2.13, "Si72–B209": 2.05}, "largest_move_of_a_host_atom_angstrom": {"within 5 Å": 0.28, "beyond": 0.08}, "included_correction_for_periodic_images_eV": 0.04}], "passivated_in_HSE06": [{"charge": "0", "net_spin_moment_mu_B": 0, "atoms": [{"atom": "B209", "bonds_angstrom": {"H210": 1.327, "Si72": 2.037, "Si56": 2.049, "Ge71": 2.112}, "bond_angles_degrees": [98.2, 106.6, 106.9, 109.5, 116.0, 117.4], "iao_charge": -0.58}, {"atom": "H210", "bonds_angstrom": {"B209": 1.327, "Si55": 1.614}, "bond_angles_degrees": [168.7], "iao_charge": -0.03}], "new_bonds_angstrom": {"Si55–H210": 1.61, "Si56–B209": 2.05, "Ge71–B209": 2.11, "Si72–B209": 2.04, "B209–H210": 1.33}, "largest_move_of_a_host_atom_angstrom": {"within 5 Å": 0.26, "beyond": 0.06}, "included_correction_for_periodic_images_eV": 0.0, "near_atoms_angstrom": {"B209": [0.44, -0.35, 0.35], "H210": [-0.44, 0.35, -0.35], "Si55": [-1.27, 1.36, -1.3], "Ge71": [-0.9, -1.44, 1.56], "Si72": [1.47, 0.98, 1.5], "Si56": [1.52, -1.45, -1.01], "Si47": [-2.54, -0.16, -2.55], "Si46": [0.29, 2.59, -2.53], "Ge61": [-2.55, 2.62, 0.25], "Ge63": [-2.41, -2.86, 0.26], "Si78": [0.2, 2.41, 2.88], "Si79": [-2.42, -0.13, 2.89], "Si48": [0.28, -2.86, -2.46], "Si43": [2.92, -0.2, -2.45], "Ge57": [2.92, 2.47, 0.26], "Si75": [2.88, -0.24, 2.94], "Ge59": [2.95, -2.92, 0.23], "Si80": [0.31, -2.91, 3.02], "Si52": [-3.83, -1.51, -1.12]}}, {"charge": "−1", "net_spin_moment_mu_B": 1, "atoms": [{"atom": "B209", "bonds_angstrom": {"H210": 1.278, "Si72": 2.018, "Si56": 2.021, "Ge71": 2.093}, "bond_angles_degrees": [102.6, 104.3, 104.6, 109.5, 116.0, 117.7], "iao_charge": -0.71}, {"atom": "H210", "bonds_angstrom": {"B209": 1.278, "Si55": 1.781}, "bond_angles_degrees": [178.4], "iao_charge": 0.01}, {"atom": "Si55", "bonds_angstrom": {"H210": 1.781, "Si47": 2.307, "Si46": 2.311, "Ge61": 2.348}, "bond_angles_degrees": [101.3, 102.1, 103.6, 114.8, 115.7, 116.2], "iao_charge": 0.06, "iao_charge_in_the_clean_stack": 0.02}], "new_bonds_angstrom": {"Si55–H210": 1.78, "Si56–B209": 2.02, "Ge71–B209": 2.09, "Si72–B209": 2.02, "B209–H210": 1.28}, "largest_move_of_a_host_atom_angstrom": {"within 5 Å": 0.35, "beyond": 0.08}, "hirshfeld_spins": {"Si55": 0.28, "B209": 0.11}, "hyperfine_couplings_MHz": [{"atom": "Si55", "isotope": "Si-29", "isotropic": -202.9, "principal_values": [-283.9, -162.7, -162.1]}, {"atom": "B209", "isotope": "B-11", "isotropic": 100.1, "principal_values": [91.1, 91.2, 118.2]}, {"atom": "H210", "isotope": "H-1", "isotropic": -18.1, "principal_values": [-35.7, -35.6, 16.9]}, {"atom": "Si36", "isotope": "Si-29", "isotropic": -31.4, "principal_values": [-34.7, -30.9, -28.5]}], "localised_orbitals": [{"eV": 0.99, "spin": "up", "filling": 1.0, "share_on_the_near_atoms": 0.6, "largest_shares": {"Si55": 0.23, "H210": 0.09, "B209": 0.09}}], "included_correction_for_periodic_images_eV": 0.03}, {"charge": "−2", "net_spin_moment_mu_B": 0, "atoms": [{"atom": "B209", "bonds_angstrom": {"Si72": 2.027, "Si56": 2.057, "Si55": 2.06, "Ge71": 2.106}, "bond_angles_degrees": [98.1, 105.8, 112.2, 113.5, 113.7, 113.9], "iao_charge": -0.8}, {"atom": "H210", "bonds_angstrom": {"Si55": 1.693}, "iao_charge": -0.22}], "new_bonds_angstrom": {"Si55–B209": 2.06, "Si55–H210": 1.69, "Si56–B209": 2.06, "Ge71–B209": 2.11, "Si72–B209": 2.03}, "largest_move_of_a_host_atom_angstrom": {"within 5 Å": 0.52, "beyond": 0.08}, "included_correction_for_periodic_images_eV": 0.14}], "hydrogen's_vibrations_in_r²SCAN": {"charge": "0", "harmonic_modes_of_its_H_with_all_other_atoms_held_per_cm": [399, 450, 1964], "their_zero_point_energy_eV": {"H": 0.174, "D": 0.123}}, "higher_forms_with_the_passivant": {"charge 0": {"r²SCAN": [{"eV_higher": 0.03, "net_spin_moment_mu_B": 0, "new_bonds_angstrom": {"Si55–B209": 2.06, "Si56–H210": 1.61, "Ge71–B209": 2.11, "Si72–B209": 2.04, "B209–H210": 1.33}}, {"eV_higher": 0.16, "net_spin_moment_mu_B": 0, "new_bonds_angstrom": {"Si55–B209": 2.07, "Si56–B209": 2.07, "Ge71–B209": 2.11, "Si72–H210": 1.6, "B209–H210": 1.32}}, {"eV_higher": 0.35, "net_spin_moment_mu_B": 0, "new_bonds_angstrom": {"Si46–H210": 1.57, "Si55–B209": 2.02, "Si55–H210": 1.63, "Si56–B209": 2.07, "Ge71–B209": 2.15, "Si72–B209": 2.06}, "broken_bonds_angstrom": {"Si46–Si55": 3.17}}]}, "charge −1": {"r²SCAN": [{"eV_higher": 0.05, "net_spin_moment_mu_B": 1, "new_bonds_angstrom": {"Si55–B209": 2.04, "Si56–H210": 1.75, "Ge71–B209": 2.1, "Si72–B209": 2.02, "B209–H210": 1.29}}, {"eV_higher": 0.55, "net_spin_moment_mu_B": 1, "new_bonds_angstrom": {"Si55–B209": 2.09, "Si55–H210": 1.57, "Si56–B209": 2.07, "Ge71–B209": 2.11, "Si72–B209": 2.03}, "broken_bonds_angstrom": {"Si55–Ge61": 2.82}}, {"eV_higher": 0.63, "net_spin_moment_mu_B": 1, "new_bonds_angstrom": {"Si55–B209": 2.07, "Si55–H210": 1.6, "Si56–B209": 2.05, "Ge71–B209": 2.13, "Si72–B209": 2.05}}]}, "charge −2": {"r²SCAN": [{"eV_higher": 0.17, "net_spin_moment_mu_B": 0, "new_bonds_angstrom": {"Si55–B209": 2.07, "Si55–H210": 1.63, "Si56–B209": 2.04, "Ge71–B209": 2.11, "Si72–B209": 2.05}}]}}, "run_times": ["r²SCAN relaxation in our DFT code, 25 runs (208 to 209 atoms): 37 to 507 s each on 16 vCPUs (AMD EPYC, AMD EPYC 9755, AMD EPYC 9R45, Intel Xeon, Intel Xeon 6975P-C, Intel Xeon Platinum 8488C).", "search of the defect's forms with the learned potential PET-MAD, 7 runs (208 to 209 atoms): 114 to 581 s each on 16 vCPUs (AMD EPYC, Intel Xeon).", "r²SCAN single point with a search for lower states in our DFT code, 4 runs (208 to 209 atoms): 89 to 239 s each on 16 vCPUs (AMD EPYC, AMD EPYC 9R45, Intel Xeon 6975P-C).", "r²SCAN rough single points on the proposed forms in our DFT code, 16 runs (208 to 209 atoms): 29 to 177 s each on 16 vCPUs (AMD EPYC, AMD EPYC 9755, Intel Xeon, Intel Xeon 6975P-C).", "r²SCAN relaxation in our DFT code, 37 runs (208 to 209 atoms): 11 to 20 s each on one H100.", "relaxations with a learned potential, and not DFT, 17 runs (208 to 209 atoms): 6 to 13 s each on one shared H100.", "r²SCAN single point with a search for lower states in our DFT code, 4 runs (208 to 209 atoms): 11 to 12 s each on one H100.", "HSE06 relaxation in our DFT code, 8 runs (208 to 209 atoms): 219 to 1,357 s each on 16 vCPUs (AMD EPYC, AMD EPYC 9755, AMD EPYC 9R45, Intel Xeon, Intel Xeon 6975P-C).", "HSE06 single point with a search for lower states in our DFT code, 5 runs (208 to 209 atoms): 29 to 35 s each on one H100.", "HSE06 relaxation in our DFT code, 5 runs (208 to 209 atoms): 13 to 26 s each on one H100.", "HISS single point with a search for lower states in our DFT code, 4 runs (208 to 209 atoms): 44 to 46 s each on one H100.", "HISS single point with a search for lower states in our DFT code (208 atoms): 58 s on one H200.", "TASK single point with a search for lower states in our DFT code, 4 runs (208 to 209 atoms): 11 to 13 s each on one H100.", "TASK single point with a search for lower states in our DFT code (208 atoms): 91 s on 16 vCPUs (AMD EPYC).", "r²SCAN displacements of hydrogen in our DFT code (209 atoms): 334 s on 16 vCPUs (Intel Xeon Platinum 8375C).", "HSE06 single point with a search for lower states in our DFT code, 3 runs (209 atoms): 539 to 1,024 s each on 32 vCPUs (AMD EPYC 9755, Intel Xeon)."]}